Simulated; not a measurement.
{"formula": "BaPd4As2", "space_group": "Cmmm", "property": "electric field gradients and quadrupole couplings", "method": {"name": "r²SCAN", "program": "dft", "known_error": "In our tests on 74 crystals, 83 quadrupole couplings of various elements lay typically 10% from the measured ones, and within 25% four times in five, though small ones can be far off."}, "notes": ["The gradients are for atoms at rest. Vzz is the tensor's principal value of largest size. A coupling is the size of eQVzz/h, for the isotope's tabulated quadrupole moment Q (Stone, IAEA, INDC(NDS)-0833, 2021). A site's number counts its element's sites in the structure's order."], "caution": "Some of these results are doubtful; see the notes after them.", "values": {"sites": {"Ba": {"Vzz_1e21_V_per_m2": -6.73, "asymmetry": 0.22, "isotope": "137Ba", "quadrupole_coupling_size_MHz": 38.4, "highest_NQR_line_MHz": 19.3}, "Pd1": {"Vzz_1e21_V_per_m2": null}, "Pd2": {"Vzz_1e21_V_per_m2": null}, "As": {"Vzz_1e21_V_per_m2": 10.1, "asymmetry": 0.43, "Vzz_axis": "along b (towards a neighbouring Pd)", "isotope": "75As", "quadrupole_coupling_size_MHz": 76.0, "highest_NQR_line_MHz": 39.2}}}, "structure": {"cell": {"a": 4.483, "b": 14.028, "c": 4.517}, "sites": [["Ba", "2a", 0, 0, 0], ["Pd", "4i", 0, 0.311, 0], ["Pd", "4j", 0, 0.1896, 0.5], ["As", "4j", 0, 0.3816, 0.5]], "relaxed_in": "r²SCAN", "starting_structure": "a calculated one from the Alexandria database"}, "ground_state": {"method": "r²SCAN", "program": "dft", "energy_above_hull_meV_per_atom": 37, "magnetic_order": "none"}, "notes_on_the_results": {"notes": ["In 10²¹ V/m², Vzz comes out as +5.19 (asymmetry 0.38) at Pd1 and +5.52 (asymmetry 0.27) at Pd2. That isn't given as a value, since it's what is left of large parts that cancel, on which our codes have disagreed.", "By Löwdin's projections, As's p orbital along the axis of Vzz holds 1.13 electrons, and the two across it 1.24 each on average. These counts move charge from anions to cations, so they compare only between sites with like neighbours, and to about 0.03 electron. In our tests an imbalance of under 0.2 electron followed the gradient poorly.", "At Ba, a coarser mesh of k-points may change the gradient by up to a quarter, or by 0.04 × 10²¹ V/m² where it is small."]}, "run_times": {"this_property": ["r²SCAN single point with electric field gradients, 2 runs (7 atoms): 11 s (1,344 k-points) and 19 s (2,808 k-points) on 16 vCPUs (AMD EPYC).", "r²SCAN single point (7 atoms, 648 k-points): 30 s on 4 vCPUs (AMD EPYC).", "Together these used 10 vCPU-minutes."]}}